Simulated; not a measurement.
{"property": "how strain changes a hop's barrier", "host": "monoclinic ZrO2", "formula": "ZrO2", "defect": "Si on a site of Zr paired with a vacancy of Zr", "symbol": "Si_Zr–v_Zr", "method": "Plane-wave PAW DFT, in a supercell of 144 sites with one k-point away from Γ, Gaussian smearing of 0.01 eV and no symmetry, at 0 K and without vibrations, dispersion or spin–orbit coupling. The starts are the lowest form and the highest saddle of the lowest path for long-range travel that a search with elastic bands had found in r²SCAN, without strain and with an older build. That path keeps the vacancy within 5.2 Å of the guest. r²SCAN relaxed the atoms to 0.005 eV/Å without strain, and to 0.01 at each strain of the series. The saddle, to twice those forces, came from a minimum-mode search that tested its curvature and order once but not its ends, and was mostly followed by relaxations across that mode and our own Newton steps along it. HSE06 and PBEsol each moved the atoms again, without strain. Each method has its own lattice and elastic constants, and its cutoff's middle is 570 eV in r²SCAN, 510 eV in HSE06 and 510 eV in PBEsol. Each relaxed cell was searched for lower electronic states. A strained one starts from the unstrained structure and magnetic order, so another form may come lower under strain. Dipoles come from the stress less the perfect supercell's, averaged over the defect's own symmetry. Charged formation energies have Kumagai and Oba's correction, with r²SCAN's static permittivity and its slope in the strain. Their dipoles take the band edge's own slope, in place of the program's estimated offset. A barrier is a plain difference of energies.", "known_error": "This kind missed its check against measurements. The main methods missed five measured migration volumes, all small, by 93% of their mean size on average. Only one was in a host with a gap, germanium, where r²SCAN has the right sign but over twice the size. No saddle's anisotropy was checked. A migration volume can depend on the supercell's size, mostly in oxides and Ge. In r²SCAN a larger supercell changed 13 of 77 migration volumes by over 10% and 0.5 Å³, with a median of 19% among those. Ten of them were among the 32 in oxides, and two among the five in Ge.", "definitions": "Strain and stress are positive in tension. The conventional cell's a lies along x and its b in the plane of x and y, and tensors are listed as xx, yy, zz, yz, xz and xy. The elastic dipole is minus the formation energy's slope in the strain, with the atoms' chemical potentials fixed. The relaxation volume is that energy's slope in the pressure, where 1 Å³ is 6.24 meV/GPa. It's the crystal's change of volume at a fixed number of sites. An atom's listed neighbours are only its nearest, and may leave out bonds that are over about a tenth longer. So these volumes and the series leave out the new site that a vacancy's atom may take elsewhere, which its formation volume and enthalpy would include. A charged defect's values depend on where its electrons go, and have the Fermi level tied to the valence band's top unless they name the conduction band. Where a strain splits either edge, dipoles and slopes take its mean. The barrier is the saddle's energy over the lowest form's, which needn't lie beside it, and leaves out the defect's formation. The migration dipole is the saddle's less the mean over the lowest form's orientations, and a positive migration volume means that pressure raises the barrier. Under biaxial strain the crystal is a film on the named plane with a free face, and under uniaxial stress a bar along the named direction with free sides, both by linear elasticity.", "notes": ["Another path's top lay within 0.15 eV of this saddle, and could come lower under strain.", "This charge needn't be the stable one at a given Fermi level.", "The series changes the barrier by more than the margin at which the search met another saddle on this path. No such rival was strained, so at the larger strains this needn't be the barrier to travel.", "Without strain, one such path runs only within one plane, or any equivalent one, and the search found none as low that spreads further.", "In r²SCAN the correction for the charge's images gives +3 Å³ of the relaxation volume of the saddle, which is less sure for that.", "At a biaxial strain of -2% in r²SCAN, the saddle may have changed its form, as an atom moved 0.48 Å."], "host_crystal": {"space_group": "P2_1/c", "a_b_c_Å": {"r²SCAN": [5.153, 5.225, 5.33], "HSE06": [5.15, 5.197, 5.323], "PBEsol": [5.128, 5.211, 5.296]}, "β_in_r²SCAN_degrees": 99.4, "volume_per_atom_Å3": {"r²SCAN": 11.8, "HSE06": 11.71, "PBEsol": 11.63}, "bulk_modulus_GPa": {"r²SCAN": 176, "HSE06": 203, "PBEsol": 170}, "elastic_constants_in_r²SCAN_GPa": {"C11": 320, "C12": 175, "C13": 88, "C15": 48, "C22": 399, "C23": 166, "C25": -6, "C33": 248, "C35": 9, "C44": 86, "C46": -10, "C55": 89, "C66": 130}, "band_gap_eV": {"r²SCAN": 4.15, "HSE06": 5.3, "PBEsol": 3.59}, "gap_under_pressure_meV_per_GPa": {"r²SCAN": 0.8, "HSE06": -3.6, "PBEsol": 6.0}}, "lowest_form": {"charge": -4, "net_spin_μB": 0, "structure_in_r²SCAN": {"point_group_within_0.1_Å": "1", "in_words": "One Si lies between the sites, with 4 O at 1.58 to 1.72 Å. A site of Zr, which in the perfect crystal has 7 neighbours at a mean 2.16 Å, is empty, with 7 O at 2.10 to 2.50 Å from its middle. A site of Zr, which in the perfect crystal has 7 neighbours at a mean 2.16 Å, is empty, with 3 O at 2.07 to 2.17 Å and 4 O at 2.35 to 2.46 Å from its middle. The host's other largest moves are O by 0.31 Å.", "nearest_atoms_Å": ["Si 0.32 0.46 -0.30", "O -0.63 0.73 0.94", "O 0.47 -1.02 -0.84", "O -0.09 1.48 -1.54", "O 1.89 1.09 -0.03", "O -0.09 -2.11 1.96", "O 1.82 1.13 2.82", "O -2.14 -1.61 -2.50", "O -2.62 1.15 -2.71", "O -2.64 -1.70 0.32", "O -3.19 1.23 0.19", "O 2.88 -1.71 0.09", "O 2.38 -1.62 3.04"]}, "Bader_charges_and_volumes_in_r²SCAN": "Si +3.32 e and 2.9 Å³; the perfect host's O -1.34 e and 12.7 Å³; the perfect host's Zr +2.69 e and 10.0 Å³", "elastic_dipole_eV": {"r²SCAN": [20.5, 5.7, 5.5, 0.3, -3.7, 2.0], "HSE06": [20.3, 8.2, 1.0, 0.3, -3.5, 2.3], "PBEsol": [22.1, 5.4, 9.4, 0.3, -4.3, 1.6]}, "relaxation_volume_Å3": {"r²SCAN": 11.8, "HSE06": 8.2, "PBEsol": 15.3}, "relaxation_volume_with_the_Fermi_level_at_the_conduction_band_Å3": {"r²SCAN": 11.3, "HSE06": 10.5, "PBEsol": 11.4}}, "saddle": {"charge": -4, "net_spin_μB": 0, "structure_in_r²SCAN": {"point_group_within_0.1_Å": "1", "in_words": "One Si has 6 O at 1.78 to 1.88 Å, and lies 0.30 Å from a site of Zr, which in the perfect crystal has 7 neighbours at a mean 2.16 Å. One O has 1 Zr at 1.87 Å and 1 Zr at 2.04 Å, and lies 0.61 Å from a site of O, which in the perfect crystal has 3 neighbours at a mean 2.09 Å. One Zr lies between the sites, with 3 O at 1.87 to 2.02 Å and 1 O at 2.46 Å. A site of Zr, which in the perfect crystal has 7 neighbours at a mean 2.16 Å, is empty, with 2 O at 2.08 to 2.10 Å, 2 O at 2.27 to 2.35 Å and 3 O at 2.52 to 2.68 Å from its middle. A site of Zr, which in the perfect crystal has 7 neighbours at a mean 2.16 Å, is empty, with 3 O at 2.06 to 2.14 Å, 2 O at 2.38 to 2.40 Å and 2 O at 2.61 to 2.67 Å from its middle. The host's other largest moves are O by 0.64 Å, O by 0.53 Å, O by 0.51 Å and O by 0.50 Å.", "nearest_atoms_Å": ["Si 2.36 1.01 -0.41", "O -1.30 0.19 -0.88", "Zr -0.42 -0.42 0.65", "O 1.77 0.21 -1.89", "O 3.90 0.12 -0.32", "O 1.56 -0.29 0.63", "O 0.90 2.08 0.08", "O 2.99 1.74 1.20", "O 3.21 2.46 -1.26", "O -1.65 -1.00 2.15", "Zr -3.05 1.21 -0.64", "O -2.30 1.72 1.22", "O 0.49 -2.70 0.62", "O -1.99 -2.47 -1.17", "O 0.23 2.26 3.09", "O 0.66 -0.46 3.30", "O -0.62 -0.96 -3.26", "O 1.11 -3.13 -2.23", "O 0.76 2.51 -2.50"]}, "Bader_charges_and_volumes_in_r²SCAN": "Si +3.30 e and 2.8 Å³; O -1.22 e and 13.9 Å³; Zr +2.57 e and 12.4 Å³", "elastic_dipole_eV": {"r²SCAN": [13.6, -16.4, -14.4, -7.1, 6.6, -0.2], "HSE06": [15.3, -11.8, -17.4, -6.9, 6.5, 0.3], "PBEsol": [14.6, -17.0, -9.9, -7.3, 5.9, -0.4]}, "relaxation_volume_Å3": {"r²SCAN": -3.9, "HSE06": -3.8, "PBEsol": -1.3}, "relaxation_volume_with_the_Fermi_level_at_the_conduction_band_Å3": {"r²SCAN": -4.4, "HSE06": -1.5, "PBEsol": -5.1}}, "hop": {"largest_moves_between_its_ends": "Zr by (0.5, -1.9, -2.4) Å", "migration_dipole_eV": {"r²SCAN": [-6.9, -22.0, -19.8, -7.1, 10.3, -0.2], "HSE06": [-4.9, -20.0, -18.4, -6.9, 10.0, 0.3], "PBEsol": [-7.4, -22.3, -19.3, -7.3, 10.1, -0.4]}, "migration_volume_Å3": {"r²SCAN": -15.7, "HSE06": -11.9, "PBEsol": -16.5}, "slopes_of_the_barrier": {"meV_per_%_of_biaxial_strain": {"(0 0 1)": {"r²SCAN": 127, "HSE06": 117, "PBEsol": 144}}, "meV_per_%_of_strain_under_uniaxial_stress": {"[1 0 0]": {"r²SCAN": 23, "HSE06": -4, "PBEsol": 27}}}, "classical_rates_with_an_assumed_prefactor_of_1e13_per_s": {"at_400_°C": {"log10_of_hops_per_s": {"r²SCAN": -21.2, "HSE06": -22.6, "PBEsol": -17.8}, "factor_at_1_GPa_of_pressure": {"r²SCAN": 5.4, "HSE06": 3.6, "PBEsol": 5.9}, "range_of_the_methods_in_decades": 4.8}}}, "agreement_of_the_methods": "Each of the defect's volumes and slopes has 3 methods. Of the 7 that aren't close to zero, they differ on the sign of 1 (the uniaxial slope for the barrier on [1 0 0]), and their range is a median 47% of the largest size.", "series_in_r²SCAN": {"hydrostatic_pressure": {"volume_change_%": [-1.5, 0.0, 1.5], "pressure_GPa": [2.44, 0.0, -2.84], "lowest_form": {"mean_distance_from_Si_to_its_4_nearest_O_Å": [1.634, 1.634, 1.636], "mean_distance_from_an_empty_site_of_Zr_to_its_neighbours_Å": [2.27, 2.29, 2.311]}, "saddle": {"mean_distance_from_Si_to_its_6_nearest_O_Å": [1.837, 1.842, 1.847], "mean_distance_from_an_empty_site_of_Zr_to_its_neighbours_less_any_that_has_left_its_site_Å": [2.336, 2.349, 2.365]}, "barrier_eV": [4.285, 4.562, 4.79]}, "biaxial_strain_on_(0 0 1)": {"strain_%": [-2.0, -1.0, 0.0, 1.0, 2.0], "stress_GPa": [-7.99, -4.03, 0.0, 3.92, 7.67], "volume_change_per_unit_strain": 0.99, "lowest_form": {"mean_distance_from_Si_to_its_4_nearest_O_Å": [1.63, 1.632, 1.634, 1.637, 1.64], "mean_distance_from_an_empty_site_of_Zr_to_its_neighbours_Å": [2.259, 2.273, 2.29, 2.306, 2.323]}, "saddle": {"mean_distance_from_Si_to_its_6_nearest_O_Å": [1.834, 1.839, 1.842, 1.845, 1.849], "mean_distance_from_an_empty_site_of_Zr_to_its_neighbours_less_any_that_has_left_its_site_Å": [2.325, 2.336, 2.349, 2.365, 2.384]}, "barrier_eV": [4.176, 4.409, 4.562, 4.66, 4.694]}, "uniaxial_stress_along_[1 0 0]": {"strain_%": [-1.0, 0.0, 1.0], "stress_GPa": [-2.08, 0.0, 2.22], "volume_change_per_unit_strain": 0.52, "lowest_form": {"mean_distance_from_Si_to_its_4_nearest_O_Å": [1.635, 1.634, 1.634], "mean_distance_from_an_empty_site_of_Zr_to_its_neighbours_Å": [2.284, 2.29, 2.295]}, "saddle": {"mean_distance_from_Si_to_its_6_nearest_O_Å": [1.842, 1.842, 1.843], "mean_distance_from_an_empty_site_of_Zr_to_its_neighbours_less_any_that_has_left_its_site_Å": [2.346, 2.349, 2.353]}, "barrier_eV": [4.532, 4.562, 4.576]}}, "run_times": ["r²SCAN relaxation and search for lower states of the perfect supercell, in the DFT code (144 atoms): 147 s on 8 vCPUs (AMD EPYC).", "r²SCAN relaxation and search for lower states, in the DFT code (143 atoms): 275 s on 8 vCPUs (AMD EPYC).", "r²SCAN relaxations and searches for lower states under strain of the perfect supercell, in the DFT code, 3 runs (144 atoms): 333 to 593 s each on 8 vCPUs (AMD EPYC).", "r²SCAN relaxations and searches for lower states under strain, in the DFT code (143 atoms): 1,320 s on 8 vCPUs (AMD EPYC).", "r²SCAN saddle search and search for lower states, in the DFT code (143 atoms): 1,916 s on 8 vCPUs (Intel Xeon).", "r²SCAN saddle searches and searches for lower states under strain, in the DFT code (143 atoms): 8,672 s on 8 vCPUs (Intel Xeon).", "HSE06 relaxation and search for lower states of the perfect supercell, in the DFT code (144 atoms): 37 s on one H200.", "HSE06 relaxation and search for lower states, in the DFT code (143 atoms): 1,860 s on 16 vCPUs (Intel Xeon).", "HSE06 saddle search and search for lower states, in the DFT code (143 atoms): 2,492 s on 16 vCPUs (AMD EPYC 9755).", "PBEsol relaxation and search for lower states of the perfect supercell, in the DFT code (144 atoms): 89 s on 8 vCPUs (AMD EPYC).", "PBEsol relaxation and search for lower states, in the DFT code (143 atoms): 382 s on 8 vCPUs (Intel Xeon).", "PBEsol saddle search and search for lower states, in the DFT code (143 atoms): 112 s on 8 vCPUs (AMD EPYC)."]}